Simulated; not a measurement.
{"formula": "TlAsF6", "space_group": "R-3", "property": "lattice thermal conductivity", "of": {"temperature_K": 600}, "method": {"name": "the phonons' Boltzmann equation with three-phonon, four-phonon and isotope scattering, and wave-like tunnelling between branches, on forces from r²SCAN", "program": "The DFT code, phono3py 4.13 and FourPhonon 1.3, with our own scripts for the force constants", "known_error": "Our test against measurement left out runs that failed such a check."}, "notes": ["The crystal is taken as perfectly ordered, and any mixing of its elements on one kind of site, as in a solid solution, would usually lower the conductivity, and greatly if their masses differ widely.", "Wavevectors q are in the reciprocal axes of the conventional cell.", "The vibrations are calculated without spin–orbit coupling, which can shift them with such heavy atoms.", "The remaining notes are on the crystal's structure and ground state.", "Without spin–orbit coupling, the gap in r²SCAN of a halide of Tl or Pb is typically about 10% too narrow.", "With spin–orbit coupling a gap in r²SCAN is usually too narrow, so it needn't be nearer the real one than the gap without."], "caution": "Some of these results are doubtful; see the notes after them.", "values": {"conductivity_W_per_m_K": null}, "structure": {"cell": {"a": 7.471, "c": 7.524}, "sites": [["Tl", "3a", 0, 0, 0], ["As", "3b", 0, 0, 0.5], ["F", "18f", 0.0585, 0.2118, 0.635]], "relaxed_in": "r²SCAN", "starting_structure": "a calculated one from the Materials Project"}, "ground_state": {"method": "r²SCAN", "program": "dft", "energy_above_hull_meV_per_atom": 0, "magnetic_order": "none"}, "notes_on_the_results": {"notes": ["The conductivity isn't settled, since the fitted force constants miss the harmonic forces by 5.3%, where the limit is 5%. That is a failure of the fit, which can come of displacing a loosely held atom too far, and isn't a finding about the crystal.", "Its phonons' widths are on average 49.5% of their frequencies, counting none as over 100%, where we trust this perturbation theory only up to 8%. Without four-phonon scattering, whose calculated rates are unsure once they are so high, the mean width would be 8.9%. The solution itself came to 1.15 W/(m K), as a mean over directions. That and the figures below may be far off, and count as no values. In our tests, crystals that were too anharmonic mostly came out at 0.4 to 0.9 times their measured conductivities, but CuI at 4 times. The force constants were fitted to the forces in 170 randomly displaced supercells, with Born charges found by perturbation theory with r²SCAN.", "By direction, the solution came to 1.10 W/(m K) in the plane of a and b, and 1.24 along c.", "The heat capacity is 2.56 MJ/(m³ K). In displacements as large as classical thermal motion's, the cubic forces are 21% of the harmonic ones. The strongest bonds set that figure, which says little of a loosely held atom. Over all the modes, most of which carry little heat, the phonons' widths are on average 49.5% of their frequencies, and would be 8.9% without four-phonon scattering. Four-phonon collisions make 74% of the scattering of those that carry the heat.", "Half of the heat is carried by phonons below 35 cm⁻¹, and nine tenths below 395, in a spectrum that reaches 718 and whose widest gap runs from 407 to 548. Half is carried by free paths of over 0.39 nm, in modes that hold 2.8% of the heat capacity. Half is carried by phonons that are faster than 0.88 km/s, and half by those that live longer than 0.50 ps. These medians follow whichever modes still carry the heat, so more scattering can raise them.", "By frequency, in steps of 100 cm⁻¹ from zero, the shares of the heat are 59, 0, 0, 33, 1 and 1%, with 4% above 600. By branch, counted from the lowest at each wavevector, the first 6 carry 25, 10, 20, 1, 1 and 1%, and the other 18 together 42%.", "These are the 8 modes with the largest shares of the heat on this mesh of 1,701 wavevectors, each with its number of equivalent wavevectors, its frequency, speed and lifetime, and their joint share: branch 3 at q = (1/9, 0, 0), ×6, 13 cm⁻¹, 2.3 km/s, 2.0 ps, 4.1%; branch 1 at q = (1/9, 0, 1/7), ×6, 8 cm⁻¹, 1.3 km/s, 3.1 ps, 1.9%; branch 1 at q = (1/9, 0, 0), ×6, 4 cm⁻¹, 0.68 km/s, 10 ps, 1.8%; branch 3 at q = (1/9, 0, 1/7), ×6, 19 cm⁻¹, 2.2 km/s, 0.95 ps, 1.7%; branch 1 at q = (0, 1/9, 1/7), ×6, 10 cm⁻¹, 1.6 km/s, 1.6 ps, 1.5%; branch 3 at q = (0, 1/9, 1/7), ×6, 18 cm⁻¹, 2.2 km/s, 0.78 ps, 1.4%; branch 2 at q = (1/9, 0, 0), ×6, 9 cm⁻¹, 1.5 km/s, 1.5 ps, 1.3%; branch 3 at q = (0, 0, 1/7), ×2, 17 cm⁻¹, 2.5 km/s, 1.1 ps, 1.1%. The modes nearest Γ also stand for the longer waves that the mesh misses, so their shares, and those of the lowest frequencies, depend on the mesh. The four-phonon rates are sampled at random, so the lifetime and share of a mode that is scattered mostly that way can be far off.", "It would be the same with one isotope of each element, and the same by relaxation times. Tunnelling between modes gives 95% of it, or 1.1 W/(m K), which is left out of the shares of the heat above. In grains of 100 nm, whose walls scatter every phonon, it is 1.15 W/(m K), or 100% as much. That includes 1.1 W/(m K) of tunnelling, which was calculated again with the walls' scattering added to the modes' widths. Of the heat in those grains, tunnelling aside, half is carried below 36 cm⁻¹ and nine tenths below 395, and the lowest three branches carry 55%. With tunnelling, the conductivity within such a grain is 1.10 W/(m K) along a, 1.10 along b and 1.24 along c. Tunnelling isn't calculated again for the mean value with one isotope of each element, but is held at 1.1 W/(m K). No value is given without four-phonon scattering, since it came out over three times as high or unphysical, as can happen where a mode has almost no three-phonon decay on the mesh.", "By the fitted force constants, the lowest optical mode at Γ is 43 cm⁻¹, moving the atoms mostly perpendicular to c, with 48% of its kinetic energy on Tl, 33% on F and 19% on As; and the lowest mode of the waves that double the cell, at q = (0, 1/2, 1), is 23 cm⁻¹, moving the atoms mostly along c, with 60% of its kinetic energy on Tl, 24% on F and 15% on As. Under 40 cm⁻¹ the fit can be off by tens of cm⁻¹, and can hide a weak instability. A mode can be low because its atoms are heavy, so these shares needn't show which atom is held most loosely.", "At 600 K its phonons are strongly damped. Heat then also shifts their frequencies, which is left out, and can change the value by a third or more.", "A separate calculation of its harmonic spectrum, by frozen waves, found no imaginary mode at its own wavevectors."]}, "run_times": {"this_property": ["Drawing of randomly displaced supercells: 2 s on 4 vCPUs (AMD EPYC).", "r²SCAN single point, 172 runs: from 5 s (24 atoms, 6 k-points) to 23 s (40 atoms, 9 k-points) on 4 vCPUs (AMD EPYC), summing to 39 min.", "r²SCAN single point, 2 runs (40 atoms, 12 k-points): 9 to 11 s each on 16 vCPUs (AMD EPYC).", "r²SCAN DFPT permittivity and Born charges with their ground state (8 atoms, 81 k-points, further k-points of its own for the field's response): 7 s on 16 vCPUs (AMD EPYC).", "phono3py and FourPhonon, phonon Boltzmann transport with three-phonon scattering and randomly sampled four-phonon processes, after a fit of force constants to given forces (8 atoms, 1,701 three-phonon q-points): 6.8 min on 16 vCPUs (AMD EPYC).", "Together these used 4.6 vCPU-hours."]}}